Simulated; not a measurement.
{"formula": "CH10AlFN2O6P2", "space_group": "Cmcm", "property": "relaxed structure and formation energy", "method": {"name": "r²SCAN+rVV10", "program": "dft", "known_error": "On molecular and organic crystals with hydrogen in our tests, none with a Hubbard U, it put 14 formation energies 0.1 eV per atom below their measured enthalpies, and made volumes 5% too small, on average. Its competing phases and elements may have used any of our builds. Put on one zero, their energies agreed within 0.13 meV per atom in nine of ten, but about one magnetic run in fifty ended in another state."}, "notes": ["The hull is built from a list of measured and predicted phases of these elements, in the same method. Most of those were relaxed by a learned potential and then loosely by DFT, which in a few left the potential's cell as it was.", "The formation energy leaves out zero-point energy, which matters with so much hydrogen, and in our tests those of compounds rich in N–H bonds lay 0.06 to 0.19 eV per atom below their measured enthalpies.", "The groups are judged by their atoms' distances, and leave out bonds to metals.", "A label such as H1 counts that element's sites, in the structure's order.", "Our list of phases has no other structure of this formula, so none was compared.", "The gap in r²SCAN+rVV10 is typically 20 to 30% too narrow, by our tests."], "values": {"formation_energy_eV_per_atom": -1.441, "energy_above_hull_meV_per_atom": 0, "cohesive_energy_eV_per_atom": 4.46, "band_gap_eV": 6.15, "gap_is_direct": false, "least_direct_gap_eV": 6.23, "density_g_per_cm3": 1.97, "volume_Å3_per_atom": 9.32, "magnetic_order": "none", "covalent_groups_of_non_metals_per_formula_unit": {"NH4": 2, "CH2O6P2": 1}, "dimensions_of_bonding": 1, "is_polar": false, "nearest_neighbours_Å": {"N–H": 1.03, "H–C": 1.09, "P–O": 1.5, "Al–O": 1.87, "Al–F": 1.88}, "neighbours": {"N": "4 H (2 at 1.03 and 2 at 1.04 Å)", "H1": "1 C at 1.09 Å", "H2 and H3": "1 N at 1.04 Å, facing 1 O at 1.70 to 1.73 Å (N–H···O 175 to 178°)", "H4": "1 N at 1.03 Å, facing 1 O at 1.80 Å (N–H···O 167°)", "Al": "4 O at 1.87 Å and 2 F at 1.88 Å [AlO₄F₂ octahedron]", "C": "2 H at 1.09 Å (106° apart) and 2 P at 1.81 Å (P–C–P 108°)", "P": "3 O (1 at 1.50 and 2 at 1.54 Å) and 1 C at 1.81 Å", "O1": "1 P at 1.50 Å", "O2": "1 P at 1.54 Å and 1 Al at 1.87 Å (P–O–Al 130°)", "F": "2 Al at 1.88 Å (137° apart)"}, "shortest_distances_of_other_pairs_Å": {"Al–Al": 3.5}, "lowest_mixture_of_other_formulas": [{"formula": "(NH4)3Al2(PO4)3", "space_group": "C2/c", "share_of_atoms": 0.522, "formation_energy_eV_per_atom": -1.709, "structure_is_from": "the Materials Project"}, {"formula": "(NH4)4P4O12", "space_group": "Cmce", "share_of_atoms": 0.196, "formation_energy_eV_per_atom": -1.334, "structure_is_from": "the Materials Project"}, {"formula": "CH4", "space_group": "I-43m", "share_of_atoms": 0.133, "formation_energy_eV_per_atom": -0.258, "structure_is_from": "the Materials Project"}, {"formula": "NH4AlF4", "space_group": "P4_2/mbc", "share_of_atoms": 0.109, "formation_energy_eV_per_atom": -2.181, "structure_is_from": "the Materials Project"}, {"formula": "C", "share_of_atoms": 0.017}, {"formula": "P", "share_of_atoms": 0.014}, {"formula": "PN2H", "space_group": "P2_12_12_1", "share_of_atoms": 0.011, "formation_energy_eV_per_atom": -0.521, "structure_is_from": "the Materials Project"}], "energy_above_that_mixture_meV_per_atom": -12}, "measured": ["Measured at 153 K: a = 16.592 Å, b = 7.511 Å and c = 7.002 Å (Harvey et al., Inorganic Chemistry, 2003; COD 4313424). The relaxed volume is 1.7% smaller. In the measured cell, the relaxed fractional coordinates put every atom but H within 0.09 Å of its measured place, and every H within 0.32 Å. A measured place of H is often rough, above all where it was found with X-rays, which hardly see H and put it too near the atom that it is bonded to.", "Measured: volume 9.48 Å³/atom (153 K, diffraction)."], "structure": {"cell": {"a": 16.613, "b": 7.374, "c": 7}, "sites": [["N", "8g", 0.1782, 0.238, 0.25], ["H", "8f", 0, 0.5167, 0.6261], ["H", "8g", 0.1764, 0.3792, 0.25], ["H", "8g", 0.2373, 0.1919, 0.25], ["H", "16h", 0.1477, 0.1944, 0.1301], ["Al", "4a", 0, 0, 0], ["C", "4c", 0, 0.5726, 0.25], ["P", "8g", 0.0885, 0.7166, 0.25], ["O", "8g", 0.1652, 0.6086, 0.25], ["O", "16h", 0.0807, 0.1639, 0.5701], ["F", "4c", 0, 0.0935, 0.25]], "relaxed_in": "r²SCAN+rVV10", "before_relaxation": {"source": "a measured one from the Crystallography Open Database", "space_group": "Cmcm", "cell": {"a": 16.592, "b": 7.511, "c": 7.002}, "sites": [["N", "8g", 0.1776, 0.247, 0.25], ["H", "8f", 0, 0.484, 0.655], ["H", "8g", 0.178, 0.358, 0.25], ["H", "8g", 0.222, 0.208, 0.25], ["H", "16h", 0.1525, 0.205, 0.141], ["Al", "4a", 0, 0, 0], ["C", "4c", 0, 0.5842, 0.25], ["P", "8g", 0.0886, 0.723, 0.25], ["O", "8g", 0.1647, 0.6148, 0.25], ["O", "16h", 0.081, 0.1611, 0.5702], ["F", "4c", 0, 0.0914, 0.25]]}}, "notes_on_the_results": {"notes": ["DFT reaches this structure both by itself and after a learned potential has taken the relaxation's first steps. No distortion of lower symmetry was looked for, except any that an order of spins or orbitals brings, so the crystal may be unstable against one.", "Through its 4 O and 2 F, Al shares corners with 2 Al (Al–F–Al 137°) and 4 P. Through its 1 C and 3 O, P shares corners with 2 Al and 1 P (P–C–P 108°). That count leaves out N.", "The strongest bonds, judged by their lengths, form chains and separate NH₄ groups, and the shortest contact between those is H–O at 1.70 Å. Between atoms other than H it is N–O at 2.74 Å.", "The formation energy is relative to N₂ molecules, H₂ molecules, fcc Al, graphite, black P (measured enthalpies usually start from red P or else from white P, which lies higher), O₂ molecules and F₂ molecules.", "The relaxed crystal is itself among the listed phases, and the Materials Project or the COD lists a sample in its space group.", "No moments survive from a start with parallel spins.", "The band gap is indirect, from the zone-boundary point k = (1, 0, 0) to Γ. The least direct gap lies at Γ. Here k is in the reciprocal axes of the conventional cell."]}, "run_times": {"relaxation_and_ground_state": ["The learned potential PET-MAD, first guess at the structure, which DFT may not use (46 atoms): 20 s on 4 vCPUs (AMD EPYC).", "r²SCAN+rVV10 single point, 2 runs (46 atoms, 24 k-points, spin-polarised): 11 to 12 s each on 16 vCPUs (AMD EPYC).", "r²SCAN+rVV10 relaxation, 4 runs (46 atoms): from 13 s (90 k-points, 2 steps) to 26 s (24 k-points, 12 steps) on 16 vCPUs (AMD EPYC), summing to 71 s.", "r²SCAN+rVV10 single point with band energies, 2 runs (46 atoms, 24 k-points): 10 s (bands at 18 k-points) and 11 s (bands at 33 k-points) on 16 vCPUs (AMD EPYC).", "Together these used 32 vCPU-minutes."]}}